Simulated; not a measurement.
{"formula": "Sr4Nb3O10", "space_group": "I4/mmm", "property": "plasma frequency and Fermi velocity", "method": {"name": "r²SCAN", "program": "The DFT code and BoltzTraP2 26.3.1", "known_error": "In our tests on 28 metals, its plasma frequencies missed the measured ones by 13% in the median and were mostly too high, most of all in the magnets Fe and FeSn, at 1.7 and 2.6 times the measured."}, "notes": ["BoltzTraP2 interpolated the bands from 106 irreducible k-points. The sums over the Fermi surface are at 300 K, without spin–orbit coupling. The plasma frequency is Drude's, unscreened. All electrons are taken to have one mean free path λ, which isn't calculated. Correlations that make electrons heavier are left out."], "values": {"plasma_frequency_eV": 3.56, "rms_fermi_velocity_1e5_m_per_s": 5.24, "resistivity_times_mean_free_path_1e-16_ohm_m2": 21.7, "lowest_plasma_frequency_eV": 1.42, "highest_plasma_frequency_eV": 4.24, "resistivity_times_mean_free_path_along_best_axis_1e-16_ohm_m2": 16.2, "resistivity_times_mean_free_path_along_worst_axis_1e-16_ohm_m2": 67.8}, "structure": {"cell": {"a": 4.039, "c": 28.663}, "sites": [["Sr", "4e", 0, 0, 0.2967], ["Sr", "4e", 0, 0, 0.4312], ["Nb", "2a", 0, 0, 0], ["Nb", "4e", 0, 0, 0.1409], ["O", "4c", 0, 0.5, 0], ["O", "4e", 0, 0, 0.0709], ["O", "4e", 0, 0, 0.2121], ["O", "8g", 0, 0.5, 0.1404]], "relaxed_in": "r²SCAN", "starting_structure": "a calculated one from the Alexandria database"}, "ground_state": {"method": "r²SCAN", "program": "dft", "energy_above_hull_meV_per_atom": 11, "magnetic_order": "none"}, "notes_on_the_results": {"notes": ["The plasma frequency is 4.24 eV in the ab plane and 1.42 along c, with a root mean square of 3.56.", "The resistivity times λ is 16.2 × 10⁻¹⁶ Ω m² in the ab plane and 67.8 along c, with a harmonic mean of 21.7."]}, "run_times": {"this_property": ["r²SCAN single point with band energies, 3 runs (17 atoms, 200 k-points): from 9 s (bands at 45 k-points) to 21 s (bands at 320 k-points) on 16 vCPUs (AMD EPYC), summing to 41 s.", "BoltzTraP2, band interpolation and Boltzmann transport, 2 runs (17 atoms, 7 bands): 4 s (45 irreducible k-points) and 4 s (106 irreducible k-points) on 4 vCPUs (Intel Xeon).", "Together these used 11 vCPU-minutes."]}}